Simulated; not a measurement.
{"formula": "FeCl2", "space_group": "R-3m", "property": "a calculation that gave no result", "of": "relaxed structure and ground state", "method": {"name": "r²SCAN", "program": "VASP 6.6.1", "in_general": "The crystal is relaxed with density functional theory in VASP, a plane-wave PAW code, using r²SCAN, a meta-GGA functional, with spin. DFT starts from a learned potential's guess (PET-MAD or PET-OMat) where that lies near the starting structure, and from the starting structure too where the guess goes far. A few collinear magnetic orders are tried wherever a moment survives, and the relaxation keeps the starting symmetry unless such an order lowers it. All this is at 0 K, for perfectly ordered crystals, without zero-point energy, spin–orbit coupling, a Hubbard U or long-range dispersion forces. VASP gives the energies, forces and stresses, and our own optimiser moves the atoms and the cell, with the stress corrected for the finite cutoff."}, "notes": ["Its times may leave out other runs that it had begun."], "structure": {"relaxed_in": null, "starting_structure": "a calculated one from the Materials Project", "before_relaxation": {"space_group": "R-3m", "cell": {"a": 3.526, "c": 18.275}, "sites": [["Fe", "3a", 0, 0, 0], ["Cl", "6c", 0, 0, 0.2579]]}}, "notes_on_the_results": {"notes": ["The electrons settled in another state when the bands were calculated."]}, "run_times": {"this_calculation": ["VASP, r²SCAN single point, 25 runs: from 24 s (3 atoms, 242 k-points, light settings) to 21 min (6 atoms, 80 k-points, spin-polarised, light settings) on 4 vCPUs, summing to 2.0 h.", "VASP, r²SCAN single point, 2 runs (6 atoms, spin-polarised): 3.5 min (162 k-points) and 7.2 min (363 k-points) on 16 vCPUs (AMD EPYC).", "The learned potential PET-OMat, finite-difference Hessian to precondition DFT's relaxation, 7 runs: from 7 s (3 atoms) to 11 s (12 atoms) on 4 vCPUs (Intel Xeon), summing to 61 s.", "VASP, r²SCAN relaxation, 7 runs (spin-polarised): from 2.4 min (3 atoms, 338 k-points, 3 steps) to 63 min (12 atoms, 84 k-points, 4 steps) on 16 vCPUs, summing to 2.4 h.", "VASP, r²SCAN single point with band energies, 3 runs (3 atoms, 192 k-points, bands at 499 k-points, spin-polarised): 5.0 to 10 min each on 16 vCPUs (AMD EPYC), summing to 22 min.", "Together these used 55 vCPU-hours."]}}